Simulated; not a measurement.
{"formula": "La5AuGe2", "space_group": "I4/mcm", "property": "orbital make-up of the electronic states", "method": {"name": "r²SCAN, with Löwdin's projections of the states", "program": "our DFT code", "known_error": "In our tests on 61 crystals, our DFT code and VASP agreed within 0.05 eV on a centre and 1 point on a share nine times in ten, but another choice of orbitals often changes a share by 10 to 60% of itself, and typically moves a centre by 0.1 eV, or by 0.3 for an early metal's d and 0.7 for a metal's p."}, "notes": ["Our DFT code projects the states on free atoms' orbitals, made orthogonal by Löwdin's method, and our own script averages over energy, so counts and shares are approximate.", "A shell's centre is the mean energy of the middle 80% of its filled states, over all its element's atoms, and its marks are the means around their 10% and 90% points. Its count includes its share of the bonds, so a formally empty shell has one too.", "Energies are from the Fermi level, and states are counted down to −12 eV, or −17 for La 5d, Ge 4s and Ge 4p. A shell may have gaps between its marks, so its centre is a mean and needn't be a level. Weight in a distant band can pull a mark far out, and the centre too.", "Densities of states are of both spins, and are converged to about 5%, except beside narrow peaks and in dips. Those at the Fermi level are averaged over about 0.1 eV, so beside a steep edge they take in its tail.", "The rest of the states lies in shells that aren't named, such as most elements' outer s, or in no orbital, as between the atoms. Most metals' empty p shells aren't projected on, so their neighbours' counts and shares take in part of that weight.", "The d shell of La is wide enough to take in part of the neighbours' states, so its weight in the filled states and at the Fermi level can be too high.", "The f shell of La is empty in the free atom, so its count is mixed in from other states, and its weight in the filled states and at the Fermi level depends much on the projection.", "These states are calculated without spin–orbit coupling, which would split Au 5d."], "caution": "The crystal's structure or ground state is in some doubt; see the notes after the results.", "structure": {"cell": {"a": 8.581, "c": 12.42}, "sites": [["La", "4c", 0, 0, 0], ["La", "16l", 0.1618, 0.6618, 0.1519], ["Au", "4a", 0, 0, 0.25], ["Ge", "8h", 0.3574, 0.8574, 0]], "relaxed_in": "r²SCAN", "starting_structure": "a calculated one from the Alexandria database"}, "values": {"filled_shells": {"La 5d": {"electrons_per_atom": 2.2, "centre_eV": -1.74, "lower_mark_eV": -5.5, "upper_mark_eV": -0.4}, "La 4f": {"electrons_per_atom": 0.2, "centre_eV": -1.32, "lower_mark_eV": -4.3, "upper_mark_eV": -0.2}, "Au 5d": {"electrons_per_atom": 9.5, "centre_eV": -4.79, "lower_mark_eV": -5.0, "upper_mark_eV": -4.6}, "Ge 4s": {"electrons_per_atom": 1.4, "centre_eV": -8.09, "lower_mark_eV": -8.4, "upper_mark_eV": -7.1}, "Ge 4p": {"electrons_per_atom": 2.8, "centre_eV": -2.0, "lower_mark_eV": -2.8, "upper_mark_eV": -0.9}}, "states_at_the_fermi_level_per_eV_per_atom": 0.64, "mean_states_per_eV_per_atom_in_ranges_from_the_fermi_level": {"−1.5 to 0 eV": 0.69, "−0.3 to 0 eV": 0.47, "0 to 0.3 eV": 0.88, "0 to 1.5 eV": 1.31}, "shares_at_the_fermi_level_percent": {"La 5d": 69, "La 4f": 10, "Ge 4p": 7, "Au 5d": 1, "Ge 4s": 1, "the rest": 13}, "states_at_the_fermi_level_per_eV_per_atom_of_its_element": {"La 5d": 0.7, "La 4f": 0.1, "Au 5d": 0.042, "Ge 4s": 0.021, "Ge 4p": 0.17}}, "ground_state": {"method": "r²SCAN", "program": "our DFT code", "energy_above_hull_meV_per_atom": 63, "magnetic_order": "ferromagnetic", "kind_of_order_is_decided_in_this_method": false}, "notes_on_the_results": {"notes": ["Within 1.5 eV of the Fermi level the density of states, per eV and atom and averaged over about 0.1 eV, is highest (2.18) at the upper end of that range. Within 1.5 eV of the Fermi level it is lowest (0.43) at −0.15 eV.", "The remaining notes are on the crystal's structure and ground state.", "The crystal's relaxation moved far from the starting structure.", "DFT often gives a metal weak moments that the real one lacks, so this one's may not be real."]}, "run_times": {"this_property": ["Our DFT code, r²SCAN single point with density of states (16 atoms, 6×6×6 k-mesh, 11×11×11 k-mesh for the density of states, spin-polarised): 1.9 min on 16 vCPUs (AMD EPYC)."]}}